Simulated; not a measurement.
{"formula": "Zr2O(PO4)2", "space_group": "Cmce", "property": "refractive index and optical absorption", "method": {"name": "r²SCAN by independent particles, moved to HSE06's gap, without excitons, local fields, phonons or spin–orbit coupling", "program": "dft", "known_error": "In our tests on 54 crystals with direct gaps over 1.2 eV, it missed the refractive index measured below the gap by 3% on average, while Abbe numbers were about a quarter too high, and absorption near the edge was often only half the measured."}, "notes": ["The onsets share the error of HSE06's gap. In our tests on 19 crystals other than halides to which it gave over 6 eV, HSE06 missed the measured gap, mostly an edge of absorption, by 0.65 eV on average, and was usually too narrow.", "Coordinates of k are in the reciprocal axes of the conventional cell.", "The remaining notes are on the crystal's structure and ground state.", "The gap in r²SCAN is typically 20 to 30% too narrow, by our tests."], "structure": {"cell": {"a": 6.665, "b": 8.704, "c": 11.923}, "sites": [["Zr", "8f", 0, 0.2057, 0.0626], ["P", "8f", 0, 0.1067, 0.3533], ["O", "4a", 0, 0, 0], ["O", "8f", 0, 0.0632, 0.6229], ["O", "8f", 0, 0.1384, 0.229], ["O", "16g", 0.1753, 0.1903, 0.415]], "relaxed_in": "r²SCAN", "starting_structure": "a measured one from the Crystallography Open Database"}, "values": {"refractive_index_at_long_wavelengths": 1.76, "electronic_permittivity": 3.11, "refractive_index_at_589_nm": 1.79, "refractive_index_at_589_nm_by_polarisation": {"along a": 1.71, "along b": 1.85, "along c": 1.8}, "birefringence_at_long_wavelengths": 0.135, "birefringence_at_589_nm": 0.147, "abbe_number": 45, "onset_of_direct_absorption_at_1_per_μm_eV": 6.16, "onset_above_band_gap_eV": 0.14, "onset_of_direct_absorption_at_10_per_μm_eV": 6.47, "direct_absorption_at_589_nm_per_μm": 0, "efficiency_of_an_ideal_solar_cell_0.5_μm_thick_by_direct_absorption_percent": 0.0}, "ground_state": {"method": "r²SCAN", "program": "dft", "energy_above_hull_meV_per_atom": 0, "magnetic_order": "none"}, "notes_on_the_results": {"notes": ["Every transition is moved up by 1.16 eV, which makes the least direct gap 6.16 eV, as in HSE06. The band gap in HSE06 is 6.03 eV, and without phonons nothing is absorbed between the two.", "The transition across r²SCAN's least direct gap, at the zone-boundary point k = (0.5, 0.5, 0.5), is weak: its Kane energy 2|p|²/m is 0.29 eV, as a mean over polarisations (0.02 along a, 0.21 along b and 0.63 along c). Several states lie at each end, and the Kane energy is summed over those at one end. The first transition at that point whose mean Kane energy is 1 eV or more lies 0.48 eV higher.", "Some polarisation reaches 1 per μm at 6.16 eV, and at 6.45 eV all of them do, a spread of 0.30 eV. By axis, it is first reached at 6.45 eV along a, 6.18 eV along b and 6.16 eV along c.", "Up to 13 eV, the mean ε₂, smoothed, has peaks of 4.2 at 6.8 eV, 3.3 at 8.1 eV and 3.8 at 11.5 eV."]}, "run_times": {"this_property": ["HSE06 single point with band energies (26 atoms, 18 k-points, bands at 4 k-points): 58 s on 16 vCPUs (AMD EPYC).", "r²SCAN single point with independent-particle optics, 2 runs (26 atoms, 75 k-points): 21 s (1 k-point for the optics, 68 empty bands) and 6.0 min (96 empty bands) on 4 vCPUs (AMD EPYC).", "Together these used 41 vCPU-minutes."]}}